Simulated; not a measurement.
{"formula": "Y4Ni4Bi3Sb5", "space_group": "P-4m2", "property": "optical response and colour of a metal", "method": {"name": "r²SCAN", "program": "dft", "known_error": "In our tests on 21 metals, its reflectance near 633 nm missed the measured one by 4 percentage points in the median, but by 19 to 28 in copper, TiN and AuAl₂, and in an earlier test by 38 in VN."}, "notes": ["The spectrum is that of independent particles, without local fields or spin–orbit coupling. The free electrons' damping isn't calculated, but taken as 0.1 eV. The transitions between bands are smeared by 0.1 eV, and their lifetimes, which would smooth peaks and dips, are left out.", "A reflectance is a flat surface's at normal incidence, and the colour is that of its mirror reflection in daylight. They and ε are means over polarisations. The film is free-standing and has that mean ε, and the sunlight is AM1.5G. The sphere is far smaller than the wavelength, and a value for a range is a mean over photon energy. The dip is the lowest clear local minimum from 390 to 750 nm, and its place is only rough.", "The lowest plasmon is taken as the first energy at which ε₁ rises through zero with an ε₂ under 2, or under 5 if that zero is sharp. The strongest peak of energy loss can lie far higher. Over 8 eV ε₁ often grazes zero, so the plasmon can be many eV wide, and another zero could have counted. Its energy hasn't been tested against measurement."], "structure": {"cell": {"a": 4.401, "c": 19.004}, "sites": [["Y", "2g", 0, 0.5, 0.1373], ["Y", "2g", 0, 0.5, 0.6334], ["Ni", "2e", 0, 0, 0.2511], ["Ni", "2f", 0.5, 0.5, 0.2511], ["Bi", "1a", 0, 0, 0], ["Bi", "1b", 0.5, 0.5, 0], ["Bi", "1c", 0.5, 0.5, 0.5], ["Sb", "1d", 0, 0, 0.5], ["Sb", "2g", 0, 0.5, 0.3187], ["Sb", "2g", 0, 0.5, 0.8165]], "relaxed_in": "r²SCAN", "starting_structure": "a guess, made by putting other elements into another crystal's structure, and relaxing or resizing it with learned potentials"}, "values": {"unscreened_plasma_energy_of_free_electrons_eV": 4.16, "least_unscreened_plasma_energy_over_polarisations_eV": 2.5, "polarisation_of_plasmon_and_onset": "across c", "lowest_plasmon_eV": 15.14, "interband_onset_eV": null, "reflectance_percent": {"450 nm": 52, "550 nm": 49, "633 nm": 48, "650 nm": 50}, "permittivity_at_633_nm": {"ε1": 0.34, "ε2": 9.9}, "dip_in_reflectance": {"wavelength_nm": 600, "reflectance_percent": 44}, "interband_ε2": {"0.5 eV": 101, "0.75 eV": 46, "1 eV": 29, "1.25 eV": 16, "1.5 eV": 11, "2 eV": 10, "3 eV": 9.6, "5 eV": 7.7}, "colour_CIELAB": {"L*": 75, "a*": -3, "b*": -4, "C*": 5}, "sunlight_absorbed_by_an_opaque_piece_percent": 39, "daylight_through_a_10_nm_film_percent": 30, "width_of_hyperbolic_range_eV": 0.0, "absorption_of_a_small_sphere_in_water_um2_per_um3": {"400 to 700 nm": 19, "700 to 1350 nm": 6.1}, "mean_interband_ε2_from_800_to_2500_nm": 34}, "ground_state": {"method": "r²SCAN", "program": "dft", "energy_above_hull_meV_per_atom": 67, "magnetic_order": "none"}, "notes_on_the_results": {"notes": ["The free electrons' plasma energy is 4.16 eV (4.8 across c and 2.5 along c). The plasmon is given for light polarised across c, where the crystal conducts best. That polarisation's ε₁ first rises through zero at 2.14 eV, but with an ε₂ of 14 that is too damped to count as a plasmon. The lowest zero that is sharp, or has little loss, is the plasmon at 15.14 eV.", "Up to 8 eV, the mean ε₂ of the transitions between bands has a local peak of 18 at 2.4 eV. For light polarised across c, the ε₂ of the transitions between bands is already over 1 at 0.3 eV, the lowest energy that is looked at, so no onset is given. A clear window, in which it stays under 1 just above the plasmon, is looked for only where the plasmon lies under 5 eV.", "At 633 nm, by axis, ε is −4.3 + 10i across c and 9.6 + 9.6i along c. Depending on the polarisation, it reflects 53% across c and 36% along c, a contrast of 17 points.", "Between 0.5 and 5 eV, a small sphere of it in water absorbs with its most prominent peak at 1.96 eV, where its cross-section for each volume is 16 μm² per μm³ and ε is −4.2 + 10i for the polarisation that absorbs most. By 5 eV that cross-section has risen further, to 58. The sphere's plasmon needs ε₁ near −3.5 and a small ε₂.", "From 2.25 eV to 4.16 eV, ε₁ is negative for one polarisation and positive for another, and that is the widest of several such stretches. But to count as hyperbolic it has to be larger in size than ε₂ in both, and no such range is 0.05 eV wide. Within that stretch it comes nearest at 3.06 eV, where ε is −4.0 + 8.6i across c and 5.1 + 11i along c."]}, "run_times": {"this_property": ["r²SCAN single point with independent-particle optics (16 atoms, 196 k-points, 98-point k-mesh for the optics, 263 bands, k·p interpolation between the k-points): 4.4 min on 4 vCPUs (Intel Xeon)."]}}